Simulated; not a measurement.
{"formula": "WO(PO4)", "space_group": "Pna2_1", "property": "piezoelectric response", "method": {"name": "r²SCAN+U (U = 3 eV on W), from the Berry phases and stresses of strained cells, the Born charges and the vibrations at Γ, at 0 K", "program": "dft", "known_error": "In our tests of r²SCAN on three crystals like wurtzite, d₃₃ was 2 to 20% from the measured one, and a soft crystal's coefficients, or those whose electrons' and atoms' parts largely cancel, can be much further off; none of those tests was on a magnet."}, "notes": ["The coefficients are the independent ones of one domain, in Voigt's notation, with x along a and y in the plane of a and b. e is for a held strain, and d for a free crystal.", "The values leave out spin–orbit coupling.", "The remaining notes are on the crystal's structure and ground state.", "A real form can lie above another if it is made at high pressure or temperature. DFT can also misrank two forms, as r²SCAN puts rutile above anatase, and hcp Co above bcc.", "The gap in r²SCAN+U may be too narrow, but a U on Mo or W can also open a gap in a crystal that is really a metal.", "The magnetic orders were compared without spin–orbit coupling, which is strong on W, and can change which is lowest.", "r²SCAN+U can choose the wrong magnetic order, or give one to a crystal that really has none.", "A U can give moments to a compound with one d electron that really has none, as it does the metal SrVO₃, and VO₂, whose ions really pair."], "caution": "Some of these results are doubtful; see the notes after them.", "structure": {"cell": {"a": 11.301, "b": 6.602, "c": 5.256}, "sites": [["W", "4a", 0.0614, 0.1677, 0], ["P", "4a", 0.1558, 0.47, 0.4925], ["O", "4a", 0.0073, 0.0212, 0.3052], ["O", "4a", 0.0868, 0.667, 0.5157], ["O", "4a", 0.119, 0.3219, 0.7007], ["O", "4a", 0.1328, 0.3709, 0.2321], ["O", "4a", 0.213, 0.0133, 1.0199]], "relaxed_in": "r²SCAN+U (U = 3 eV on W)", "starting_structure": "a measured one from the Crystallography Open Database"}, "values": {"largest_longitudinal_e_C_per_m2": null, "largest_longitudinal_d_pC_per_N": null, "largest_shear_d_pC_per_N": null, "size_of_hydrostatic_d_pC_per_N": null, "largest_longitudinal_g_mV_m_per_N": null, "largest_thickness_coupling_k2_percent": null, "largest_shear_thickness_coupling_k2_percent": null, "largest_clamped_film_e31f_C_per_m2": null, "largest_harvesting_figure_GPa": null, "e_C_per_m2": null, "d_pC_per_N": null}, "ground_state": {"method": "r²SCAN+U", "program": "dft", "energy_above_hull_meV_per_atom": 6, "magnetic_order": "ferromagnetic"}, "notes_on_the_results": {"notes": ["No reliable coefficients were found. With the atoms free, the lowest eigenvalue of the elastic constants, which counts a shear's constant twice, is −499.3 GPa. That rests on the vibration at 13 cm⁻¹, a small error in which would change it greatly, so the calculation can't tell whether the crystal is mechanically stable. The lowest eigenvalue belongs to the strain ε₆, with x along a and y in the plane of a and b. What the strained cells gave in r²SCAN+U follows. Those numbers are for a cell that is held in this shape, and don't count as results. Elastic constants, with the atoms free and no field: C₁₁ = 177, C₁₂ = 51.6, C₁₃ = 21.4, C₂₂ = 114, C₂₃ = 20.7, C₃₃ = 146, C₄₄ = 75.1, C₅₅ = 48.3 and C₆₆ = −250 GPa. Piezoelectric stress coefficients, with x along a and y in the plane of a and b: e₁₅ = −0.17, e₂₄ = −0.25, e₃₁ = −0.31, e₃₂ = −0.47 and e₃₃ = −0.35 C/m².", "The lowest vibration at Γ, at 13 cm⁻¹, is too near zero to tell whether the crystal would distort.", "The remaining notes are on the crystal's structure and ground state.", "The crystal lies 6 meV per atom above another structure of this formula, one from the Materials Project in space group P2_12_12_1."]}, "run_times": {"this_property": ["r²SCAN+U finite-difference Γ-point phonons with their ground state, 2 runs (28 atoms, spin-polarised): 29 min (60 k-points) and 2.0 h (252 k-points) on 16 vCPUs (AMD EPYC).", "r²SCAN+U single point with Berry-phase polarisation, 50 runs (28 atoms, spin-polarised): from 3.0 min to 8.3 min (both of those: 168 k-points) on 16 vCPUs, summing to 4.1 h.", "HSE06 single point (28 atoms, 24 k-points, spin-polarised): 7.6 min on 16 vCPUs (AMD EPYC).", "HSE06 DFPT permittivity and Born charges with their ground state (28 atoms, 24 k-points, spin-polarised): 66 min on 32 vCPUs (AMD EPYC).", "Together these used 141 vCPU-hours."]}}